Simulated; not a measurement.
{"formula": "IrO2F", "space_group": "Cc", "property": "relaxed structure and formation energy", "method": {"name": "r²SCAN", "program": "our DFT code", "known_error": "On oxides and halides in our tests, it missed measured formation enthalpies by 0.07 eV per atom and volumes by 1% on average. Its competing phases and elements may have used any of our builds. Put on one zero, their energies agreed within 0.13 meV per atom in nine of ten, but about one magnetic run in fifty ended in another state."}, "notes": ["A learned potential took the relaxation's first steps, and DFT finished it. No distortion of lower symmetry was looked for, except any that an order of spins or orbitals brings, so the crystal may be unstable against one.", "The values with spin–orbit coupling rest on a further run, with no atom moved. All the others leave it out. In our tests on six compounds, our DFT code and VASP differed by 0.01 eV per atom on average in the coupling's effect on the formation energy.", "The hull is built from a list of measured and predicted phases of these elements, in the same method. Most of those were relaxed by a learned potential and then loosely by DFT, which in a few left the potential's cell as it was.", "In our tests the cohesive energies of 22 transition metals missed by 0.4 eV per atom on average, and a compound carries its elements' errors in proportion.", "A label such as O1 counts that element's sites, in the structure's order.", "The formation energy is relative to fcc Ir, O₂ molecules and F₂ molecules.", "Our list of phases has no other structure of this formula, so none was compared."], "caution": "Some of these results are doubtful; see the notes after them.", "structure": {"cell": {"a": 8.329, "b": 4.998, "c": 5.238, "beta": 122.53}, "sites": [["Ir", "4a", 0, 0.2225, 0], ["O", "4a", 0.0599, 0.0965, 0.7184], ["O", "4a", 0.2394, 0.3669, 0.2475], ["F", "4a", 0.4192, 0.0779, 0.7555]], "relaxed_in": "r²SCAN", "before_relaxation": {"source": "a guess, made by putting other elements into another crystal's structure, and relaxing or resizing it with learned potentials", "space_group": "Cc", "cell": {"a": 8.525, "b": 5.173, "c": 5.221, "beta": 122.85}, "sites": [["Ir", "4a", 0, 0.2252, 0], ["O", "4a", 0.0564, 0.0845, 0.723], ["O", "4a", 0.2443, 0.3457, 0.2516], ["F", "4a", 0.4352, 0.0722, 0.7652]]}}, "values": {"formation_energy_eV_per_atom": -1.02, "energy_above_hull_meV_per_atom": 54, "cohesive_energy_eV_per_atom": 4.44, "band_gap_eV": 0.0, "states_at_fermi_level_per_eV_per_atom": 0.14, "unenhanced_sommerfeld_coefficient_mJ_per_K2_per_mol_of_atoms": 0.34, "density_g_per_cm3": 8.79, "volume_Å3_per_atom": 11.49, "magnetic_order": "none", "formation_energy_with_spin_orbit_eV_per_atom": -1.043, "band_gap_with_spin_orbit_eV": 0.0, "states_at_fermi_level_with_spin_orbit_per_eV_per_atom": 0.28, "dimensions_of_bonding": 3, "is_polar": true, "nearest_neighbours_Å": {"Ir–O": 1.84, "Ir–F": 2.05}, "neighbours": {"Ir": "4 O at 1.84 to 1.90 Å and 2 F at 2.05 and 2.08 Å [IrO₄F₂ octahedron, angles 83 to 96°]", "O1": "2 Ir at 1.87 and 1.90 Å (132° apart)", "O2": "2 Ir at 1.84 and 1.89 Å (143° apart)", "F": "2 Ir at 2.05 and 2.08 Å (135° apart)"}, "shortest_distances_of_other_pairs_Å": {"Ir–Ir": 3.44}, "lowest_mixture_of_other_formulas": [{"formula": "IrO2", "space_group": "P4_2/mnm", "share_of_atoms": 0.625, "formation_energy_eV_per_atom": -0.949, "structure_is_from": "the Materials Project"}, {"formula": "(O2)IrF6", "space_group": "P-1", "share_of_atoms": 0.375, "formation_energy_eV_per_atom": -1.282, "structure_is_by_analogy": true}], "energy_above_that_mixture_meV_per_atom": 54}, "notes_on_the_results": {"notes": ["The states at the Fermi level are averaged over about 0.1 eV. Its bands overlap so little that this average may be what gives it most of them, so they and the Sommerfeld coefficient are only rough.", "Through its 4 O and 2 F, Ir shares corners with 6 Ir (Ir–O/F–Ir 132 to 143°).", "No lower state came from starting with parallel or opposed spins.", "Any gap is under 0.05 eV, as the valence and conduction bands touch or nearly do.", "With spin–orbit coupling it has no gap, as the valence and conduction bands overlap by at least 0.05 eV. Without it there is none, as they overlap by at least 0.02 eV. The two overlaps come from different k-points, so a change in them needn't all be the coupling's.", "Its bands, in r²SCAN, touch or overlap only slightly, and that functional can close a real gap."]}, "run_times": {"relaxation_and_ground_state": ["The learned potential PET-MAD, first guess at the structure, which DFT may not use (8 atoms): 11 s on 4 vCPUs (Intel Xeon).", "Our DFT code, r²SCAN single point, 5 runs (8 atoms): from 11 s (105 k-points, spin-polarised) to 22 s (336 k-points, spin-polarised, light settings) on 4 vCPUs (AMD EPYC), summing to 81 s.", "Our DFT code, r²SCAN single point, 6 runs: from 13 s (16 atoms, 168 k-points, spin-polarised, light settings) to 22 s (8 atoms, 336 k-points, spin-polarised, light settings) on 16 vCPUs (AMD EPYC), summing to 1.7 min.", "Our DFT code, r²SCAN relaxation (8 atoms, 392 k-points, 10 steps): 18 s on 16 vCPUs (AMD EPYC).", "Our DFT code, r²SCAN single point with band energies, 2 runs (8 atoms, 8×8×8 k-mesh): 16 s (bands at 672 k-points) and 44 s (bands at 2,236 k-points) on 16 vCPUs (AMD EPYC).", "Our DFT code, r²SCAN single point with band energies, 2 runs (8 atoms, 8×8×8 k-mesh): 16 s (bands at 15 k-points) and 17 s (bands at 50 k-points) on 4 vCPUs (AMD EPYC).", "Our DFT code, r²SCAN single point with density of states (8 atoms, 6×6×6 k-mesh, 12×12×12 k-mesh for the density of states): 11 s on 16 vCPUs (AMD EPYC).", "Our DFT code, r²SCAN+SOC single point with density of states (8 atoms, 6×6×6 k-mesh, 12×12×12 k-mesh for the density of states): 35 s on 16 vCPUs (AMD EPYC).", "Our DFT code, r²SCAN+SOC single point with band energies (8 atoms, 6×6×6 k-mesh, bands at 12 k-points): 11 s on 16 vCPUs (AMD EPYC).", "Together these used 71 vCPU-minutes."]}}